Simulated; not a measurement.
{"formula": "Pt2Sc2O7", "space_group": "Fd-3m", "property": "relaxed structure and formation energy", "method": {"name": "r²SCAN", "program": "our DFT code", "known_error": "On oxides and halides in our tests, it missed measured formation enthalpies by 0.07 eV per atom and volumes by 1% on average. Its competing phases and elements may have used any of our builds. Put on one zero, their energies agreed within 0.13 meV per atom in nine of ten, but about one magnetic run in fifty ended in another state."}, "notes": ["A learned potential took the relaxation's first steps, and DFT finished it. No distortion of lower symmetry was looked for, except any that an order of spins or orbitals brings, so the crystal may be unstable against one.", "The values with spin–orbit coupling rest on a further run, with no atom moved. All the others leave it out. In our tests on six compounds, our DFT code and VASP differed by 0.01 eV per atom on average in the coupling's effect on the formation energy.", "The hull is built from a list of measured and predicted phases of these elements, in the same method. Most of those were relaxed by a learned potential and then loosely by DFT, which in a few left the potential's cell as it was.", "In our tests the cohesive energies of 22 transition metals missed by 0.4 eV per atom on average, and a compound carries its elements' errors in proportion.", "A label such as O1 counts that element's sites, in the structure's order.", "The formation energy is relative to fcc Pt, hcp Sc (ferromagnetic in r²SCAN, unlike the real metal; the moments lower that metal by about 40 meV per Sc atom) and O₂ molecules.", "Our list of phases has no other structure of this formula, so none was compared.", "The relaxed crystal is itself among the listed phases, one from the Materials Project.", "In our tests on compounds of Rh, Ir, Pd, Pt or Au with oxygen or a halogen, the gap in r²SCAN was typically 30 to 50% narrower than HSE06's, which may itself be too wide."], "values": {"formation_energy_eV_per_atom": -2.151, "energy_above_hull_meV_per_atom": 0, "cohesive_energy_eV_per_atom": 5.72, "band_gap_eV": 2.18, "gap_is_direct": false, "least_direct_gap_eV": 2.64, "density_g_per_cm3": 8.2, "volume_Å3_per_atom": 10.89, "magnetic_order": "none", "formation_energy_with_spin_orbit_eV_per_atom": -2.164, "band_gap_with_spin_orbit_eV": 2.12, "least_direct_gap_with_spin_orbit_eV": 2.46, "dimensions_of_bonding": 3, "is_polar": false, "nearest_neighbours_Å": {"Pt–O": 2.0, "Sc–O": 2.13}, "neighbours": {"Pt": "6 O at 2.00 Å [PtO₆ octahedron, angles 77 to 103°]", "Sc": "8 O (2 at 2.13 and 6 at 2.30 Å) [ScO₈ cube]", "O1": "4 Sc at 2.13 Å", "O2": "2 Pt at 2.00 Å (122° apart) and 2 Sc at 2.30 Å"}, "shortest_distances_of_other_pairs_Å": {"Pt–Pt": 3.49, "Pt–Sc": 3.49, "Sc–Sc": 3.49}, "lowest_mixture_of_other_formulas": [{"formula": "PtO2", "space_group": "Pnnm", "share_of_atoms": 0.545, "formation_energy_eV_per_atom": -0.625, "structure_is_from": "the Materials Project"}, {"formula": "Sc2O3", "space_group": "Ia-3", "share_of_atoms": 0.455, "formation_energy_eV_per_atom": -3.857, "structure_is_from": "the Materials Project"}], "energy_above_that_mixture_meV_per_atom": -57}, "structure": {"origin_choice": 2, "cell": {"a": 9.86}, "sites": [["Pt", "16c", 0, 0, 0], ["Sc", "16d", 0.5, 0.5, 0.5], ["O", "8b", 0.375, 0.375, 0.375], ["O", "48f", 0.3486, 0.125, 0.125]], "relaxed_in": "r²SCAN", "before_relaxation": {"source": "a calculated one from the Materials Project", "space_group": "Fd-3m", "origin_choice": 2, "cell": {"a": 9.882}, "sites": [["Pt", "16c", 0, 0, 0], ["Sc", "16d", 0.5, 0.5, 0.5], ["O", "8b", 0.375, 0.375, 0.375], ["O", "48f", 0.3488, 0.125, 0.125]]}}, "notes_on_the_results": {"notes": ["Through its 6 O, Pt shares edges with 6 Sc, and corners with 6 Pt (Pt–O–Pt 122°). Through its 8 O, Sc shares edges with 6 Pt and 6 Sc.", "No moments survive from a start with parallel spins.", "The band gap is indirect, from X to Γ. The least direct gap lies at a point near k = (0.44, 0, 0). Here k is in the reciprocal axes of the conventional cell."]}, "run_times": {"relaxation_and_ground_state": ["The learned potential PET-MAD, first guess at the structure, which DFT may not use (22 atoms): 13 s on 4 vCPUs (AMD EPYC).", "Our DFT code, r²SCAN single point, 3 runs (22 atoms): from 5 s (3×3×3 k-mesh) to 16 s (6×6×6 k-mesh) on 4 vCPUs (AMD EPYC), summing to 32 s.", "Our DFT code, r²SCAN relaxation (22 atoms, 4×4×4 k-mesh, 5 steps): 11 s on 4 vCPUs (AMD EPYC).", "Our DFT code, r²SCAN single point with band energies, 3 runs (22 atoms, 4×4×4 k-mesh): from 9 s (bands at 11 k-points) to 11 s (bands at 6 k-points) on 4 vCPUs (AMD EPYC), summing to 31 s.", "Our DFT code, r²SCAN+SOC single point with band energies (22 atoms, 3×3×3 k-mesh, bands at 9 k-points): 12 s on 16 vCPUs (AMD EPYC).", "Together these used 9.0 vCPU-minutes."]}}